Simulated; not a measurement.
{"formula": "MnWO4", "space_group": "P2/c", "property": "relaxed structure and ground state", "method": {"name": "PBE", "program": "dft", "in_general": "The crystal is relaxed with density functional theory in a plane-wave PAW code, using PBE, a GGA functional, with spin. DFT starts from a learned potential's guess (PET-MAD or PET-OMat) where that lies near the starting structure, and from the starting structure too where the guess goes far. A few collinear magnetic orders are tried wherever a moment survives, and the relaxation keeps the starting symmetry unless such an order lowers it. All this is at 0 K, for perfectly ordered crystals, without zero-point energy, spin–orbit coupling, a Hubbard U or long-range dispersion forces."}, "values": {"volume_Å3_per_atom": 11.64, "density_g_per_cm3": 7.2, "formation_energy_eV_per_atom": -1.963, "band_gap_eV": 1.37, "least_direct_gap_eV": 1.43, "magnetic_order": "antiferromagnetic", "net_spin_moment_μB_per_formula_unit": 0.0, "largest_atomic_spin_moment_μB": 3.96}, "structure": {"cell": {"a": 4.793, "b": 5.814, "c": 5.015, "beta": 91.09}, "sites": [["Mn", "2e", 0, 0.1771, 0.25], ["W", "2f", 0.5, 0.6773, 0.25], ["O", "4g", 0.2444, 0.1285, 0.6014], ["O", "4g", 0.2867, 0.3933, 0.0616]], "relaxed_in": "PBE", "starting_structure": "a measured one from the Crystallography Open Database", "before_relaxation": {"space_group": "P2/c", "cell": {"a": 4.828, "b": 5.761, "c": 4.997, "beta": 91.14}, "sites": [["Mn", "2e", 0, 0.1849, 0.25], ["W", "2f", 0.5, 0.68, 0.25], ["O", "4g", 0.25, 0.125, 0.608], ["O", "4g", 0.289, 0.398, 0.059]]}}, "measured": ["Measured at an unlisted temperature: a = 4.828 Å, b = 5.761 Å, c = 4.997 Å and β = 91.14° (Zeitschrift für Kristallographie 207, 193, 1993; COD 9013908). The relaxed volume is 0.6% larger. In the measured cell, the relaxed fractional coordinates put every atom within 0.05 Å of its measured place."], "notes_on_the_results": {"notes": ["Relaxed MnWO₄: space group P2/c, 12 atoms in the primitive cell, 11.64 Å³ per atom, 7.20 g/cm³", "Neighbours: Mn has 6 O (2 at 2.10, 2 at 2.12 and 2 at 2.26 Å) [MnO₆ octahedron, angles 76 to 106°]. W has 6 O (2 at 1.82, 2 at 1.93 and 2 at 2.15 Å) [WO₆ octahedron, uneven bonds, angles 75 to 103°]. O1 has 1 W at 1.82 Å and 2 Mn at 2.12 and 2.26 Å. O2 has 2 W at 1.93 and 2.15 Å and 1 Mn at 2.10 Å. The shortest Mn–Mn distance is 3.24 Å, W–W 3.25 Å and Mn–W 3.54 Å.", "Formation energy: −1.963 eV per atom, from α-Mn (space group I-43m, taken as ferrimagnetic, unlike the real metal), bcc W (space group Im-3m) and O₂ molecules.", "Magnetism: antiferromagnetic, with no net moment. Spins are opposed in half of the Mn–Mn pairs at 3.24 Å and in half at 4.51 Å. The moments within atomic spheres, whose radii are about 0.4 of each atom's shortest bond and so grow with it, are Mn ±3.96 μB.", "This is the lowest state found from 14 collinear starts. On the structure relaxed from parallel spins, rougher runs with fewer k-points give the states these energies in meV per Mn, by the share of Mn–Mn pairs that are opposed: this order (half at 3.28 Å and half at 4.81 Å), −37; none at 3.28 Å and all at 4.81 Å, −36; half at 3.28 Å and none at 4.81 Å, −33; all at 3.28 Å and all at 4.81 Å, −32; parallel, 0. With each relaxed and with the full k-points, this state lies 40 meV per Mn below parallel spins. The list leaves out further states, from −32 up.", "Band gap (PBE): 1.37 eV, indirect. The least direct gap is 1.43 eV. That is in the zone of the magnetic cell, which is 4 times as large as the crystal's primitive cell and folds its bands."]}, "run_times": {"this_calculation": ["PBE single point, 16 runs (spin-polarised): from 11 s (12 atoms, 90 k-points, light settings) to 33 s (12 atoms, 256 k-points) on 4 vCPUs (Intel Xeon), summing to 4.4 min.", "PBE single point, 8 runs (spin-polarised): from 5 s (24 atoms, 48 k-points, light settings) to 35 s (48 atoms, 64 k-points) on 16 vCPUs, summing to 2.1 min.", "PBE relaxation, 3 runs (spin-polarised): from 36 s (12 atoms, 150 k-points, 9 steps) to 3.3 min (48 atoms, 3×3×3 k-mesh, 7 steps) on 16 vCPUs (Intel Xeon), summing to 4.5 min.", "PBE single point with band energies, 3 runs (48 atoms, 64 k-points, spin-polarised): from 51 s (bands at 17 k-points) to 4.1 min (bands at 38 k-points) on 16 vCPUs (Intel Xeon), summing to 6.3 min.", "Together these used 3.8 vCPU-hours."]}}